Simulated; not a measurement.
{"formula": "Si", "crystal": "Si", "space_group": "Fd-3m", "property": "how much a point defect lowers the lattice thermal conductivity", "of": {"defect": "Se on Si's site", "site": "8a (0.125, 0.125, 0.125)", "charge": 1, "unpaired_electrons": 1, "guest's_distance_from_that_site_in_r²SCAN_Å": 0.0, "masses_amu": {"Se": 79.0, "Si": 28.1}, "1e20_per_cm3_as_percent_of_the_atoms": 0.2}, "series": ["Defects on Si's site in Si, at a charge of +1, as scatterers of heat", "Se on Si's site in Si, at each charge, as a scatterer of heat", "Se on Si's site in different crystals, at a charge of +1, as a scatterer of heat"], "method": {"programs": "VASP 6.6.1 for the forces, phono3py 4.13 for three-phonon scattering and the Boltzmann equation, FourPhonon 1.3 for four-phonon scattering, and our own scripts for the sum over the three lowest branches, isotope scattering (by Tamura's formula), relaxations, force constants and T-matrix", "steps": ["The defect's spin and starting structure were taken from a separate search of ours in VASP, among several structures. By that search's energies in r²SCAN, set against HSE06's band edges, this is its stable charge for Fermi levels from 0.44 to 0.84 eV above the valence-band top, in a gap of 1.14 eV.", "It was relaxed in r²SCAN in supercells of 64 and 216 sites, and from r²SCAN's structure in HSE06 and in PBEsol in 64, each at that method's own lattice constants, in a uniform background charge, with its spin held. Since one k-point can distort a defect in the small supercell, r²SCAN relaxed it there with 4 symmetric ones, and the force that one alone then leaves was taken out of the other two methods' relaxations. Its distances and stretching constants are given for the large supercell in r²SCAN, and for the small one in the other two. ", "In each of those, force constants were calculated for the guest and its first neighbours, and for any far-moved or spin-bearing atoms and their neighbours, by moves of ±0.02 Å, with symmetry used for equivalent atoms. In r²SCAN's small supercell that was done for the nearest 17 atoms, out to about the second neighbours, and every method takes the outer ones' part from there. HSE06 and PBEsol take the change from the small supercell to the large one from r²SCAN. Further out, to about 11 Å, the change in the force constants comes from the defect's strain and the pure crystal's third-order constants.", "Each phonon's rate of scattering is the T-matrix's, which holds to all orders for one defect in an endless crystal (after Mingo and others, 2010). It's averaged over the defect's orientations, multiplied by the concentration, and added to the phonon's other rates. A rate that is given for a frequency is a weighted mean over the phonons within about 12% of it, each scaled to it as the fourth power (or within about 20% and as the square, for the pure crystal's). So near a sharp resonance it can be far from the rate at that very frequency. Mass and bonds interfere, so their separate parts don't add up to the whole. A resonance here is a frequency at which one scattering channel's phase shift rises through an odd multiple of π/2, where that channel scatters as strongly as it can. It may be sharp or very broad, and is counted only if the shift goes on by at least 0.1π before it falls back. The shifts are found with the crystal's spectrum smoothed over about 0.2% of its highest frequency, so a resonance that needs a sharper feature of that spectrum, such as a flat band's edge, isn't counted. In 200 tests on coarser grids of frequencies and wavevectors, 96% gave the same result within 3%. In the others the lowest resonance moved by up to 60%, or was found on only one grid.", "The pure crystal was relaxed in each method, at 0 K and with no thermal expansion. HSE06's was relaxed in r²SCAN with the hybrid's change in the forces and stress added, as found in a supercell of 64 atoms.", "Its harmonic force constants come from moving each atom by ±0.02 Å, in r²SCAN in a supercell of 216 atoms. HSE06's and PBEsol's are those, plus the method's own difference from r²SCAN in 64 atoms. Each supercell has one k-point, away from Γ, and a cutoff of 420 eV.", "Its third- and fourth-order constants were fitted to the forces in small, randomly shaken supercells, in r²SCAN and in PBEsol. HSE06 has no fit of its own. It takes r²SCAN's, with the third order multiplied by 1.02, the ratio of the two methods' cubic forces in one shaken supercell.", "The conductivity is the lattice's alone, with three-phonon, four-phonon and natural isotope scattering, and is a mean over directions unless one is named. Relaxation times were summed over a mesh of 29,791 wavevectors, except in the three lowest branches, which our own script summed over 6,000 distinct ones that crowd towards Γ. There the three- and four-phonon rates are interpolated, with the three-phonon ones near Γ calculated on meshes two and four times as fine. For longer waves than were calculated, both are taken to fall as the square of the frequency. What the full solution of the Boltzmann equation adds to the relaxation times' result was taken from a mesh of 9,261 wavevectors, and the tunnelling between branches was added."], "known_error": "This method missed our pass mark against measurements at 300 K. For 11 impurities that give few free carriers, r²SCAN's added thermal resistivity is typically off by a factor of 1.6, either way, where the mark was 1.5. The worst three are off by 2.5 to 3, and the conductivity itself typically by 22%. Of 21 pairs of their samples that differ clearly, 15 are in the right order. A twelfth impurity gave no result. It's much worse for dopants that give free carriers. For five in Si, 3C-SiC and GaN, the measured added resistivity is typically four times r²SCAN's, and can be far more, probably because the carriers' own scattering is left out. So these values aren't those of a crystal with that many free carriers. The change in the force constants is cut off beyond the nearest atoms, in every method alike. Against r²SCAN's own forces for a frozen sound wave, on ten dopants, that put the bonds' part of the scattering off by about 10% in the middle of the acoustic band, and by a typical factor of 1.5 (2.7 at worst) at the lowest frequencies tested, either way. Against published calculations of 12 defects, r²SCAN's added resistivity is within 40% for nine. For three shallow dopants it's about two to four times smaller than theirs, which we haven't explained."}, "results": {"r²SCAN": {"mean_conductivity_at_300_K_without_free_carriers_W_per_m_K": {"pure": 159, "1e17 per cm³": 158, "1e18 per cm³": 153, "1e19 per cm³": 126, "1e20 per cm³": 67.2, "1e21 per cm³": 22.2}, "defects_per_cm3_that_lower_it_by": {"a tenth": 3.5e+18, "half": 6.3e+19}, "with_1e20_defects_per_cm3": {"fall_at_300_K_percent": 58, "added_thermal_resistivity_at_300_K_m_K_per_kW": 8.6, "conductivity_at_300_K_with_part_of_the_scattering_W_per_m_K": {"the change of mass alone": 93.6, "the change of the bonds alone": 85.1}, "other_conductivities_W_per_m_K": {"at 200 K": {"pure": 285, "with_defects": 94.5}, "at 400 K": {"pure": 110, "with_defects": 53.7}, "at 600 K": {"pure": 67.1, "with_defects": 38.5}, "with boundaries that limit free paths to 20 nm, at 300 K": {"pure": 17.9, "with_defects": 12.8}, "with boundaries that limit free paths to 100 nm, at 300 K": {"pure": 46.2, "with_defects": 22.7}, "with boundaries that limit free paths to 1000 nm, at 300 K": {"pure": 95.0, "with_defects": 34.9}}, "below_which_half_of_the_heat_is_carried_by_relaxation_times_at_300_K": {"frequency_THz": {"pure": 3.1}, "free_path_nm": {"pure": 370}}, "mean_scattering_rates_of_phonons_at_300_K_per_ns": {"1 THz": {"by_their_mass_alone": 0.095, "in_the_pure_crystal": 0.95}, "1.5 THz": {"by_their_mass_alone": 0.58, "in_the_pure_crystal": 2.5}, "2 THz": {"by_their_mass_alone": 2.5, "in_the_pure_crystal": 5.5}, "3 THz": {"by_their_mass_alone": 56, "in_the_pure_crystal": 14}, "4 THz": {"by_their_mass_alone": 89, "in_the_pure_crystal": 41}, "6 THz": {"by_their_mass_alone": 43, "in_the_pure_crystal": 53}}}, "lowest_resonance": {"frequency_THz": 3.2}, "the_guest's_neighbours": [{"to": "4 Si", "distance_Å": 2.53, "stretching_constant_eV_per_Å2": 1.9}], "Si's_neighbours_in_the_pure_crystal": [{"to": "4 Si", "distance_Å": 2.36, "stretching_constant_eV_per_Å2": 7.8}], "principal_stiffnesses_against_moving_that_atom_alone_eV_per_Å2": {"Se": [6.7, 6.7, 6.7], "Si in the pure crystal": [13.8, 13.8, 13.8]}}, "HSE06": {"mean_conductivity_at_300_K_without_free_carriers_W_per_m_K": {"pure": 167, "1e17 per cm³": 167, "1e18 per cm³": 162, "1e19 per cm³": 133, "1e20 per cm³": 71.3, "1e21 per cm³": 23.4}, "defects_per_cm3_that_lower_it_by": {"a tenth": 3.5e+18, "half": 6.5e+19}, "with_1e20_defects_per_cm3": {"fall_at_300_K_percent": 57, "added_thermal_resistivity_at_300_K_m_K_per_kW": 8.1, "conductivity_at_300_K_with_part_of_the_scattering_W_per_m_K": {"the change of mass alone": 98.3, "the change of the bonds alone": 90.2}, "other_conductivities_W_per_m_K": {"at 200 K": {"pure": 302, "with_defects": 100}, "at 400 K": {"pure": 116, "with_defects": 57.0}, "at 600 K": {"pure": 70.9, "with_defects": 41.0}, "with boundaries that limit free paths to 20 nm, at 300 K": {"pure": 18.1, "with_defects": 13.0}, "with boundaries that limit free paths to 100 nm, at 300 K": {"pure": 46.6, "with_defects": 23.3}, "with boundaries that limit free paths to 1000 nm, at 300 K": {"pure": 97.0, "with_defects": 35.9}}, "below_which_half_of_the_heat_is_carried_by_relaxation_times_at_300_K": {"frequency_THz": {"pure": 3.0}, "free_path_nm": {"pure": 440}}, "mean_scattering_rates_of_phonons_at_300_K_per_ns": {"1 THz": {"by_their_mass_alone": 0.093, "in_the_pure_crystal": 0.88}, "1.5 THz": {"by_their_mass_alone": 0.57, "in_the_pure_crystal": 2.3}, "2 THz": {"by_their_mass_alone": 2.5}, "3 THz": {"by_their_mass_alone": 57, "in_the_pure_crystal": 13}, "4 THz": {"by_their_mass_alone": 87, "in_the_pure_crystal": 39}, "6 THz": {"by_their_mass_alone": 43, "in_the_pure_crystal": 56}}}, "lowest_resonance": {"frequency_THz": 3.2}, "the_guest's_neighbours": [{"to": "4 Si", "distance_Å": 2.52, "stretching_constant_eV_per_Å2": 2.3}], "Si's_neighbours_in_the_pure_crystal": [{"to": "4 Si", "distance_Å": 2.35, "stretching_constant_eV_per_Å2": 8.1}], "principal_stiffnesses_against_moving_that_atom_alone_eV_per_Å2": {"Se": [7.3, 7.3, 7.3], "Si in the pure crystal": [14.3, 14.3, 14.3]}}, "PBEsol": {"mean_conductivity_at_300_K_without_free_carriers_W_per_m_K": {"pure": 127, "1e17 per cm³": 127, "1e18 per cm³": 124, "1e19 per cm³": 105, "1e20 per cm³": 61.3, "1e21 per cm³": 21.6}, "defects_per_cm3_that_lower_it_by": {"a tenth": 4.6e+18, "half": 9e+19}, "with_1e20_defects_per_cm3": {"fall_at_300_K_percent": 52, "added_thermal_resistivity_at_300_K_m_K_per_kW": 8.4, "conductivity_at_300_K_with_part_of_the_scattering_W_per_m_K": {"the change of mass alone": 79.4, "the change of the bonds alone": 78.0}, "other_conductivities_W_per_m_K": {"at 200 K": {"pure": 231, "with_defects": 88.0}, "at 400 K": {"pure": 87.3, "with_defects": 48.0}, "at 600 K": {"pure": 52.9, "with_defects": 33.7}, "with boundaries that limit free paths to 20 nm, at 300 K": {"pure": 15.3, "with_defects": 11.6}, "with boundaries that limit free paths to 100 nm, at 300 K": {"pure": 36.2, "with_defects": 20.4}, "with boundaries that limit free paths to 1000 nm, at 300 K": {"pure": 73.1, "with_defects": 31.7}}, "below_which_half_of_the_heat_is_carried_by_relaxation_times_at_300_K": {"frequency_THz": {"pure": 2.6}, "free_path_nm": {"pure": 540}}, "mean_scattering_rates_of_phonons_at_300_K_per_ns": {"1 THz": {"by_their_mass_alone": 0.12, "in_the_pure_crystal": 1.1}, "1.5 THz": {"by_their_mass_alone": 0.77, "in_the_pure_crystal": 2.8}, "2 THz": {"by_their_mass_alone": 3.8, "in_the_pure_crystal": 6.3}, "3 THz": {"by_their_mass_alone": 100, "in_the_pure_crystal": 21}, "4 THz": {"by_their_mass_alone": 53, "in_the_pure_crystal": 66}, "6 THz": {"by_their_mass_alone": 36, "in_the_pure_crystal": 84}}}, "lowest_resonance": {"frequency_THz": 2.9}, "the_guest's_neighbours": [{"to": "4 Si", "distance_Å": 2.52, "stretching_constant_eV_per_Å2": 2.5}], "Si's_neighbours_in_the_pure_crystal": [{"to": "4 Si", "distance_Å": 2.35, "stretching_constant_eV_per_Å2": 7.7}], "principal_stiffnesses_against_moving_that_atom_alone_eV_per_Å2": {"Se": [6.8, 6.8, 6.8], "Si in the pure crystal": [13.1, 13.1, 13.1]}}}, "structure": {"host": {"cell_in_Å": {"r²SCAN": {"a": 5.44}, "HSE06": {"a": 5.432}, "PBEsol": {"a": 5.436}}, "sites_in_r²SCAN": [["Si", "8a", 0.125, 0.125, 0.125]], "origin_choice": 2, "starting_structure": "a measured one from the Crystallography Open Database"}, "the_guest's_place_in_r²SCAN_as_fractions_of_the_cell": [0.125, 0.125, 0.125], "nearby_atoms_in_r²SCAN_in_Å_from_the_guest_with_x_along_a_and_y_in_the_plane_of_a_and_b": [["Se", 0.0, 0.0, 0.0], ["Si", 1.46, -1.46, 1.46], ["Si", 1.46, 1.46, -1.46], ["Si", -1.46, 1.46, 1.46], ["Si", -1.46, -1.46, -1.46], ["Si", 0.02, 2.74, 2.74], ["Si", 0.02, -2.74, -2.74], ["Si", -2.74, -2.74, 0.02], ["Si", -2.74, -0.02, 2.74], ["Si", 2.74, 2.74, 0.02], ["Si", 2.74, -0.02, -2.74], ["Si", -0.02, 2.74, -2.74], ["Si", -2.74, 0.02, -2.74], ["Si", -2.74, 2.74, -0.02], ["Si", -0.02, -2.74, 2.74], ["Si", 2.74, -2.74, -0.02], ["Si", 2.74, 0.02, 2.74]]}, "notes": {"on all the methods": ["These values are for this defect alone, spread at random, with no clusters or precipitates. The higher concentrations may be far more than the crystal can dissolve.", "A charged defect comes with free carriers or with other defects that balance its charge, and their own scattering is left out, as is any heat that carriers conduct. For a shallow dopant, the free carriers can scatter more than the dopant does.", "Scattering by the defect's spin, or by its hopping between equivalent distortions, is left out.", "Spin–orbit coupling is left out.", "In r²SCAN, the added resistivity at 1e20 per cm³ changes by 2.4% without the finest mesh of wavevectors, by relaxation times, and by 2.6% if the second neighbours' own force constants come from the strain alone.", "In the small supercell, one k-point leaves a force of up to 0.20 eV/Å in r²SCAN on the structure that was relaxed with several. So the defect feels its periodic images strongly there, and the other methods' differences from r²SCAN are less sure.", "The pure crystal's own force constants and scattering rates were calculated once beforehand, in 83 core-hours, which the runs below leave out.", "VASP prints its BRMIX warning once in a charged cell's first, rough run, since that starts from neutral atoms' density. That one is harmless."], "on r²SCAN": ["Left free, it lost some of the symmetry of r²SCAN's structure in the small supercell, but gained only 3 meV by that. The single k-point lacks that symmetry too and is the likely cause, so it was relaxed again with the symmetry held, and that is the structure used."], "on HSE06": ["Force constants that should be equal differ from their mean by up to 0.45 eV/Å², or 3.2% of a host atom's stiffness, so they are rough.", "Left free, it lost some of the symmetry of r²SCAN's structure in the small supercell, but gained under 1 meV by that. The single k-point lacks that symmetry too and is the likely cause, so it was relaxed again with the symmetry held, and that is the structure used."], "on PBEsol": ["Left free, it lost some of the symmetry of r²SCAN's structure in the small supercell, but gained only 1 meV by that. The single k-point lacks that symmetry too and is the likely cause, so it was relaxed again with the symmetry held, and that is the structure used."]}, "run_times": ["r²SCAN relaxation in VASP, 3 runs (64 to 216 atoms): 672 to 886 s each on 32 vCPUs (AMD EPYC, Intel Xeon).", "r²SCAN relaxation in VASP (64 atoms): 71 s on 16 vCPUs (Intel Xeon).", "r²SCAN force constants in VASP, 4 runs (64 atoms): 391 to 1,536 s each on 16 vCPUs (AMD EPYC, Intel Xeon).", "the change in the force constants, and the supercell's stability, 14 runs: 1 to 3 s each on 4 vCPUs (AMD EPYC, Intel Xeon).", "r²SCAN force constants in VASP, 2 runs (216 atoms): 1,808 to 1,933 s each on 32 vCPUs (Intel Xeon).", "the change in the force constants, matched between the supercells, 3 runs: 2 to 3 s each on 4 vCPUs (AMD EPYC).", "the T-matrix, and the Boltzmann equation in phono3py, 3 runs: 333 to 734 s each on 16 vCPUs (AMD EPYC, Intel Xeon).", "the scattering's phase shifts, for any resonances, 3 runs: 100 to 127 s each on 16 vCPUs (AMD EPYC, Intel Xeon).", "HSE06 relaxation in VASP, 2 runs (64 atoms): 452 to 527 s each on 16 vCPUs (AMD EPYC, Intel Xeon).", "HSE06 single point, with the orbitals' phases, in VASP (64 atoms): 272 s on 16 vCPUs (Intel Xeon).", "HSE06 force constants in VASP, 5 runs (64 atoms): 846 to 1,230 s each on 16 vCPUs (AMD EPYC, Intel Xeon).", "PBEsol relaxation in VASP, 2 runs (64 atoms): 81 to 100 s each on 16 vCPUs (AMD EPYC).", "PBEsol force constants in VASP, 2 runs (64 atoms): 330 to 391 s each on 16 vCPUs (AMD EPYC, Intel Xeon)."]}